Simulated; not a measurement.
{"formula": "La4PdGe2", "space_group": "I-42d", "property": "Bader charges", "method": {"name": "r²SCAN, with Bader's analysis of the density", "program": "our DFT code", "known_error": "In our tests on over 100 crystals, our DFT code's and VASP's mean charges of an element differed by 0.01 e in the median, and by about 0.3 e at most, in perchlorates, where our DFT code's match a calculation with all the electrons."}, "notes": ["A Bader charge is not an oxidation state: in a salt it's usually smaller, and in an alloy it also counts how the atoms share the space.", "Our own script averages the atoms' charges, and gives any maximum of the density on a bond between two like atoms of a non-metal or metalloid to those atoms.", "Electrons between the atoms, as in an electride, count as an atom's unless the density has a maximum there."], "values": {"mean_charges_e": {"La": 1.34, "Pd": -1.67, "Ge": -1.85}, "mean_basin_volumes_Å3": {"La": 25.0, "Pd": 33.6, "Ge": 34.5}}, "structure": {"cell": {"a": 9.144, "c": 9.699}, "sites": [["La", "16e", 0.0693, 0.1913, 0.3153], ["Pd", "4a", 0, 0, 0], ["Ge", "8d", 0.3813, 0.25, 0.125]], "relaxed_in": "r²SCAN", "starting_structure": "a calculated one from the Alexandria database"}, "ground_state": {"method": "r²SCAN", "program": "our DFT code", "energy_above_hull_meV_per_atom": 56, "magnetic_order": "none"}, "run_times": {"this_property": ["Our DFT code, r²SCAN single point with Bader charges (14 atoms, 6×6×6 k-mesh): 50 s on 4 vCPUs (AMD EPYC)."]}}